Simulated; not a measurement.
{"formula": "ZrGa2Al3", "space_group": "C2/c", "property": "electric field gradients and quadrupole couplings", "method": {"name": "r²SCAN", "program": "dft", "known_error": "In our tests on 74 crystals, 83 quadrupole couplings of various elements lay typically 10% from the measured ones, and within 25% four times in five, though small ones can be far off."}, "notes": ["The gradients are for atoms at rest. Vzz is the tensor's principal value of largest size. A coupling is the size of eQVzz/h, for the isotope's tabulated quadrupole moment Q (Stone, IAEA, INDC(NDS)-0833, 2021). A site's number counts its element's sites in the structure's order."], "caution": "Some of these results are doubtful; see the notes after them.", "structure": {"cell": {"a": 5.603, "b": 9.3, "c": 7.799, "beta": 90.47}, "sites": [["Zr", "4e", 0, 0.1313, 0.25], ["Ga", "8f", 0.244, 0.3752, 0.4177], ["Al", "4e", 0, 0.616, 0.25], ["Al", "8f", 0.2498, 0.3739, 0.0851]], "relaxed_in": "r²SCAN", "starting_structure": "a calculated one from the Alexandria database"}, "values": {"sites": {"Zr": {"Vzz_1e21_V_per_m2": -2.74, "asymmetry": 0.45, "isotope": "91Zr", "quadrupole_coupling_size_MHz": 11.7, "highest_NQR_line_MHz": 3.37}, "Ga": {"Vzz_1e21_V_per_m2": -5.8, "asymmetry": 0.76, "isotope": "69Ga", "quadrupole_coupling_size_MHz": 24.0, "highest_NQR_line_MHz": 13.1}, "Al1": {"Vzz_1e21_V_per_m2": -2.65, "asymmetry": 0.03, "Vzz_axis": "towards a neighbouring Zr", "isotope": "27Al", "quadrupole_coupling_size_MHz": 9.38, "highest_NQR_line_MHz": 2.81}, "Al2": {"Vzz_1e21_V_per_m2": 2.0, "asymmetry": 0.27, "Vzz_axis": "at 68° to its shortest bond (to Ga)", "isotope": "27Al", "quadrupole_coupling_size_MHz": 7.08, "highest_NQR_line_MHz": 2.09}}}, "ground_state": {"method": "r²SCAN", "program": "dft", "energy_above_hull_meV_per_atom": 86, "magnetic_order": "none"}, "notes_on_the_results": {"notes": ["By Löwdin's projections, Al1's p orbital along the axis of Vzz holds 0.72 electrons, and the two across it 0.58 each on average; Al2's p orbital along the axis of Vzz holds 0.62 electrons, and the two across it 0.73 each on average. These counts move charge from anions to cations, so they compare only between sites with like neighbours, and to about 0.03 electron. In our tests an imbalance of under 0.2 electron followed the gradient poorly.", "At Zr and Ga, a coarser mesh of k-points may change the gradient by up to a quarter, or by 0.04 × 10²¹ V/m² where it is small."]}, "run_times": {"this_property": ["r²SCAN single point with electric field gradients, 2 runs (12 atoms): 8 s (420 k-points) and 17 s (1,008 k-points) on 16 vCPUs (AMD EPYC).", "r²SCAN single point (12 atoms, 420 k-points): 11 s on 16 vCPUs (AMD EPYC).", "Together these used 9.6 vCPU-minutes."]}}